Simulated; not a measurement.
{"formula": "FePdPt", "space_group": "C2/c", "property": "band gap", "method": {"name": "HSE06, without phonons or spin–orbit coupling", "program": "dft", "known_error": "In our tests HSE06 closed several narrow gaps, of up to 0.3 eV, and an optical one of 0.75 eV. A zero can also be false where the real crystal has a lower symmetry."}, "notes": ["The remaining notes are on the crystal's structure and ground state.", "r²SCAN puts the magnetic metals Cr, Fe and Co too low in energy beside many of their compounds, so one that has been made can seem unstable, most of all where that element is among its competing phases.", "r²SCAN can give a metal moments that are too large, or that the real one lacks, and can choose the wrong order."], "structure": {"cell": {"a": 4.752, "b": 8.11, "c": 4.797, "beta": 111.61}, "sites": [["Fe", "4e", 0, 0.0948, 0.25], ["Pd", "4e", 0, 0.7614, 0.25], ["Pt", "4e", 0, 0.4233, 0.25]], "relaxed_in": "r²SCAN", "starting_structure": "a calculated one from the Alexandria database"}, "values": {"band_gap_eV": 0.0}, "ground_state": {"method": "r²SCAN", "program": "dft", "energy_above_hull_meV_per_atom": 31, "band_gap_eV": 0.0, "band_gap_with_spin_orbit_eV": 0.0, "magnetic_order": "ferromagnetic"}, "notes_on_the_results": {"notes": ["Neither spin has a gap at the Fermi level in HSE06."]}, "run_times": {"this_property": ["HSE06 single point with band energies (6 atoms, 180 k-points, bands at 14 k-points, spin-polarised): 48 s on 16 vCPUs (AMD EPYC).", "HSE06 single point (6 atoms, 180 k-points, spin-polarised): 27 s on 16 vCPUs (AMD EPYC).", "Together these used 20 vCPU-minutes."]}}